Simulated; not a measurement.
{"formula": "Ca3YZr2As6", "space_group": "C2/m", "property": "relaxed structure and formation energy", "method": {"name": "r²SCAN", "program": "dft", "known_error": "On compounds other than oxides and halides in our tests, it missed measured formation enthalpies by 0.06 eV per atom and volumes by 1.6% on average. Its competing phases and elements may have used any of our builds. Put on one zero, their energies agreed within 0.13 meV per atom in nine of ten, but about one magnetic run in fifty ended in another state."}, "notes": ["A learned potential took the relaxation's first steps, and DFT finished it. No distortion of lower symmetry was looked for, except any that an order of spins or orbitals brings, so the crystal may be unstable against one.", "The hull is built from a list of measured and predicted phases of these elements, in the same method. Most of those were relaxed by a learned potential and then loosely by DFT, which in a few left the potential's cell as it was.", "In our tests the cohesive energies of 22 transition metals missed by 0.4 eV per atom on average, and a compound carries its elements' errors in proportion.", "The states at the Fermi level are averaged over about 0.1 eV.", "A label such as Ca1 counts that element's sites, in the structure's order.", "Our list of phases has no other structure of this formula, so none was compared."], "values": {"formation_energy_eV_per_atom": -1.427, "energy_above_hull_meV_per_atom": 29, "cohesive_energy_eV_per_atom": 4.67, "band_gap_eV": 0.0, "states_at_fermi_level_per_eV_per_atom": 0.23, "unenhanced_sommerfeld_coefficient_mJ_per_K2_per_mol_of_atoms": 0.55, "density_g_per_cm3": 4.86, "volume_Å3_per_atom": 23.96, "magnetic_order": "none", "dimensions_of_bonding": 3, "is_polar": false, "nearest_neighbours_Å": {"Zr–As": 2.76, "Y–As": 2.87, "Ca–As": 2.91}, "neighbours": {"Ca1": "6 As (2 at 2.91 and 4 at 3.00 Å) [CaAs₆ octahedron, angles 84 to 96°]", "Ca2": "6 As (2 at 2.93, 2 at 2.98 and 2 at 3.01 Å) [CaAs₆ octahedron, angles 84 to 97°]", "Y": "6 As at 2.87 Å [YAs₆ octahedron, angles 87 to 93°]", "Zr": "6 As (2 at 2.76 and 4 at 2.77 Å) [ZrAs₆ octahedron]", "As1": "2 Zr at 2.77 Å, 1 Y at 2.87 Å and 3 Ca (1 at 2.91 and 2 at 2.98 Å)", "As2": "2 Zr at 2.76 and 2.77 Å, 1 Y at 2.87 Å and 3 Ca (1 at 2.93, 1 at 3.00 and 1 at 3.01 Å)"}, "shortest_distances_of_other_pairs_Å": {"Ca–Ca": 3.96}, "lowest_mixture_of_other_formulas": [{"formula": "CaZrAs2", "space_group": "R-3m", "share_of_atoms": 0.667, "formation_energy_eV_per_atom": -1.407, "structure_is_from": "Alexandria"}, {"formula": "CaAs", "space_group": "P-62m", "share_of_atoms": 0.167, "formation_energy_eV_per_atom": -1.288, "structure_is_from": "the Materials Project"}, {"formula": "YAs", "space_group": "Fm-3m", "share_of_atoms": 0.167, "formation_energy_eV_per_atom": -1.816, "structure_is_from": "the Materials Project"}], "energy_above_that_mixture_meV_per_atom": 29}, "structure": {"cell": {"a": 6.982, "b": 12.093, "c": 7.199, "beta": 108.9}, "sites": [["Ca", "2a", 0, 0, 0], ["Ca", "4g", 0, 0.3362, 0], ["Y", "2d", 0, 0.5, 0.5], ["Zr", "4h", 0, 0.1673, 0.5], ["As", "4i", 0.2309, 0, 0.7283], ["As", "8j", 0.2492, 0.3274, 0.7291]], "relaxed_in": "r²SCAN", "before_relaxation": {"source": "a calculated one from the Alexandria database", "space_group": "C2/m", "cell": {"a": 6.982, "b": 12.104, "c": 7.253, "beta": 108.82}, "sites": [["Ca", "2a", 0, 0, 0], ["Ca", "4g", 0, 0.3364, 0], ["Y", "2d", 0, 0.5, 0.5], ["Zr", "4h", 0, 0.1674, 0.5], ["As", "4i", 0.2312, 0, 0.7289], ["As", "8j", 0.2495, 0.3275, 0.73]]}}, "notes_on_the_results": {"notes": ["Through its 6 As, each Ca shares edges with 6 Ca, 2 Y and 4 Zr, and corners with 2 Y and 4 Zr. Through its 6 As, Y shares edges with 6 Ca and 6 Zr, and corners with 6 Ca. Through its 6 As, Zr shares edges with 6 Ca, 3 Y and 3 Zr, and corners with 6 Ca.", "The formation energy is relative to fcc Ca, hcp Y (ferromagnetic in r²SCAN, unlike the real metal; the moments lower that metal by about 40 meV per Y atom), ω-Zr (lower in r²SCAN than its usual form) and black As (not its usual form).", "No moments survive from a start with parallel spins."]}, "run_times": {"relaxation_and_ground_state": ["The learned potential PET-MAD, first guess at the structure, which DFT may not use (12 atoms): 10 s on 4 vCPUs (AMD EPYC).", "r²SCAN single point, 2 runs (12 atoms): 20 s (5×5×5 k-mesh, light settings) and 23 s (32 k-points, spin-polarised) on 4 vCPUs (AMD EPYC).", "r²SCAN single point, 2 runs (12 atoms): 9 s (5×5×5 k-mesh, spin-polarised, light settings) and 18 s (288 k-points) on 16 vCPUs (AMD EPYC).", "r²SCAN relaxation (12 atoms, 135 k-points, 4 steps): 13 s on 16 vCPUs (AMD EPYC).", "r²SCAN single point with band energies (12 atoms, 180 k-points, bands at 222 k-points): 25 s on 16 vCPUs (AMD EPYC).", "Together these used 21 vCPU-minutes."]}}